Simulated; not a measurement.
{"formula": "SrIrIn", "space_group": "Pnma", "property": "plasma frequency and Fermi velocity", "method": {"name": "r²SCAN", "program": "The DFT code and BoltzTraP2 26.3.1", "known_error": "In our tests on 28 metals, its plasma frequencies missed the measured ones by 13% in the median and were mostly too high, most of all in the magnets Fe and FeSn, at 1.7 and 2.6 times the measured."}, "notes": ["BoltzTraP2 interpolated the bands from 140 irreducible k-points. The sums over the Fermi surface are at 300 K, without spin–orbit coupling. The plasma frequency is Drude's, unscreened. All electrons are taken to have one mean free path λ, which isn't calculated. Correlations that make electrons heavier are left out."], "caution": "The crystal's structure or ground state is in some doubt; see the notes after the results.", "structure": {"cell": {"a": 7.629, "b": 4.506, "c": 8.307}, "sites": [["Sr", "4c", 0.0211, 0.25, 0.1783], ["Ir", "4c", 0.2895, 0.25, 0.8844], ["In", "4c", 0.1518, 0.25, 0.5714]], "relaxed_in": "r²SCAN", "starting_structure": "a calculated one from the Alexandria database"}, "values": {"plasma_frequency_eV": 3.62, "rms_fermi_velocity_1e5_m_per_s": 5.44, "resistivity_times_mean_free_path_1e-16_ohm_m2": 21.7, "lowest_plasma_frequency_eV": 3.36, "highest_plasma_frequency_eV": 4.07, "resistivity_times_mean_free_path_along_best_axis_1e-16_ohm_m2": 16.8, "resistivity_times_mean_free_path_along_worst_axis_1e-16_ohm_m2": 26.4}, "ground_state": {"method": "r²SCAN", "program": "dft", "energy_above_hull_meV_per_atom": 51, "magnetic_order": "none"}, "notes_on_the_results": {"notes": ["The plasma frequency is 4.07 eV along b, 3.40 along c and 3.36 along a, with a root mean square of 3.62. On their own k-mesh, these sums have 0.40 states per eV and atom at the Fermi level.", "The resistivity times λ is 16.8 × 10⁻¹⁶ Ω m² along b, 24.6 along c and 26.4 along a, with a harmonic mean of 21.7.", "The remaining notes are on the crystal's structure and ground state.", "Another structure of this formula, one built by analogy with a form of SrHgIn, in space group C2/m, lies 38 meV per atom below the crystal."]}, "run_times": {"this_property": ["r²SCAN single point with band energies, 3 runs (12 atoms, 168 k-points): from 23 s (bands at 140 k-points) to 27 s (bands at 320 k-points) on 16 vCPUs (Intel Xeon), summing to 77 s.", "BoltzTraP2, band interpolation and Boltzmann transport, 2 runs (12 atoms, 6 bands): 5 s (60 irreducible k-points) and 5 s (140 irreducible k-points) on 4 vCPUs (AMD EPYC).", "Together these used 21 vCPU-minutes."]}}